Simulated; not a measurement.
{"formula": "BaPtO2", "space_group": "Cmcm", "property": "relaxed structure and formation energy", "method": {"name": "r²SCAN", "program": "dft", "known_error": "On oxides and halides in our tests, it missed measured formation enthalpies by 0.07 eV per atom and volumes by 1% on average. Its competing phases and elements may have used any of our builds. Put on one zero, their energies agreed within 0.13 meV per atom in nine of ten, but about one magnetic run in fifty ended in another state."}, "notes": ["A learned potential took the relaxation's first steps, and DFT finished it. No distortion of lower symmetry was looked for, except any that an order of spins or orbitals brings, so the crystal may be unstable against one.", "The values with spin–orbit coupling rest on a further run, with no atom moved. All the others leave it out.", "The hull is built from a list of measured and predicted phases of these elements, in the same method. Most of those were relaxed by a learned potential and then loosely by DFT, which in a few left the potential's cell as it was.", "In our tests the cohesive energies of 22 transition metals missed by 0.4 eV per atom on average, and a compound carries its elements' errors in proportion.", "The formation energy is relative to bcc Ba, fcc Pt and O₂ molecules."], "caution": "Some of these results are doubtful; see the notes after them.", "structure": {"cell": {"a": 5.78, "b": 9.085, "c": 5.567}, "sites": [["Ba", "4c", 0, 0.345, 0.25], ["Pt", "4a", 0, 0, 0], ["O", "8g", 0.2272, 0.0816, 0.25]], "relaxed_in": "r²SCAN", "before_relaxation": {"source": "a calculated one from the Alexandria database", "space_group": "Cmcm", "cell": {"a": 5.854, "b": 9.213, "c": 5.666}, "sites": [["Ba", "4c", 0, 0.3441, 0.25], ["Pt", "4a", 0, 0, 0], ["O", "8g", 0.2261, 0.0806, 0.25]]}}, "values": {"formation_energy_eV_per_atom": -1.758, "energy_above_hull_meV_per_atom": 75, "cohesive_energy_eV_per_atom": 5.11, "band_gap_eV": 1.09, "gap_is_direct": true, "least_direct_gap_eV": 1.09, "density_g_per_cm3": 8.28, "volume_Å3_per_atom": 18.27, "magnetic_order": "none", "formation_energy_with_spin_orbit_eV_per_atom": -1.753, "band_gap_with_spin_orbit_eV": 1.06, "least_direct_gap_with_spin_orbit_eV": 1.08, "dimensions_of_bonding": 3, "is_polar": false, "nearest_neighbours_Å": {"Pt–O": 2.05, "Ba–O": 2.67}, "neighbours": {"Ba": "8 O (2 at 2.67, 2 at 2.73 and 4 at 3.27 Å)", "Pt": "4 O at 2.05 Å and 2 Pt at 2.78 Å [PtO₄ square, angles 80 to 100°]", "O": "2 Pt at 2.05 Å (85° apart) and 4 Ba (1 at 2.67, 1 at 2.73 and 2 at 3.27 Å)"}, "shortest_distances_of_other_pairs_Å": {"Ba–Pt": 3.43, "Ba–Ba": 3.96}, "lowest_mixture_of_other_formulas": [{"formula": "Ba4Pt3O9", "space_group": "P1", "share_of_atoms": 0.667, "formation_energy_eV_per_atom": -1.93, "structure_is_from": "the Materials Project"}, {"formula": "Ba2PtO3", "space_group": "Immm", "share_of_atoms": 0.25, "formation_energy_eV_per_atom": -2.184, "structure_is_by_analogy": true}, {"formula": "Pt", "share_of_atoms": 0.083}], "energy_above_that_mixture_meV_per_atom": 75}, "notes_on_the_results": {"notes": ["In a separate calculation of its elastic constants at 0 K, a strain lowered the structure's energy, so it came out mechanically unstable. These values are for it undistorted.", "Through its 8 O, Ba shares faces with 2 Ba, edges with 6 Ba and 6 Pt, and corners with 4 Ba and 4 Pt. Through its 4 O, Pt shares edges with 6 Ba and 2 Pt, and corners with 4 Ba.", "Another structure of this formula, one from our own calculations in space group Cmcm too but with its atoms arranged differently, lies 29 meV per atom below the crystal. That structure has a formation energy of −1.786 eV per atom and 19.4 Å³ per atom, and is listed with 8 atoms in its primitive cell. On its own mesh of k-points, that structure's gap is 2.3 eV in r²SCAN.", "No moments survive from a start with parallel spins.", "The band gap is direct, at Γ.", "In our tests on compounds of Rh, Ir, Pd, Pt or Au with oxygen or a halogen, so narrow a gap in r²SCAN was typically 45 to 65% narrower than HSE06's, which may itself be too wide."]}, "run_times": {"relaxation_and_ground_state": ["The learned potential PET-MAD, first guess at the structure, which DFT may not use (8 atoms): 13 s on 4 vCPUs (AMD EPYC).", "r²SCAN single point, 3 runs (8 atoms): from 7 s (48 k-points) to 10 s (256 k-points) on 4 vCPUs (AMD EPYC), summing to 26 s.", "r²SCAN relaxation (8 atoms, 60 k-points, 6 steps): 10 s on 4 vCPUs (AMD EPYC).", "r²SCAN single point with band energies, 2 runs (8 atoms, 60 k-points): 7 s (bands at 12 k-points) and 12 s (bands at 76 k-points) on 4 vCPUs (AMD EPYC).", "r²SCAN+SOC single point with band energies (8 atoms, 48 k-points, bands at 11 k-points): 14 s on 4 vCPUs (AMD EPYC).", "Together these used 5.5 vCPU-minutes."]}}